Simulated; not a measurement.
{"formula": "SrYCuSe3", "space_group": "Cmcm", "property": "band gap under pressure", "method": {"name": "r²SCAN, from cells of slightly less and more volume with the shape and atoms relaxed, at 0 K", "program": "dft", "known_error": "In our tests of r²SCAN on nine mostly stiff crystals without moments, the gap's dE/d ln V was on average 1.0 eV from the measured one and its dE/dP 7 meV per GPa, though a soft crystal's error per GPa can be many times that."}, "notes": ["The remaining notes are on the crystal's structure and ground state.", "r²SCAN puts Cu's and Ag's filled d levels too high, so such a compound's gap is typically 0.6 to 1.1 eV too narrow, and can close."], "caution": "Some of these results are doubtful; see the notes after them.", "values": {"gap_slope_with_pressure_meV_per_GPa": -19.0, "gap_slope_with_log_volume_eV": 0.98, "least_direct_gap_slope_with_log_volume_eV": -0.09, "hydrostatic_bulk_modulus_GPa": 51.2}, "structure": {"cell": {"a": 4.088, "b": 13.546, "c": 10.622}, "sites": [["Sr", "4c", 0, 0.2487, 0.25], ["Y", "4a", 0, 0, 0], ["Cu", "4c", 0, 0.5284, 0.25], ["Se", "4c", 0, 0.9222, 0.25], ["Se", "8f", 0, 0.3616, 0.5677]], "relaxed_in": "r²SCAN", "starting_structure": "a calculated one, made by putting other elements into a structure from the Materials Project or the Crystallography Open Database and relaxing it with the learned potential PET-OMat"}, "ground_state": {"method": "r²SCAN", "program": "dft", "energy_above_hull_meV_per_atom": 0, "band_gap_eV": 1.37, "magnetic_order": "none"}, "notes_on_the_results": {"notes": ["With 2% less and more volume (steps of 0.02 in ln V), and the shape and atoms relaxed, the pressure changes by +1.07 and −0.98 GPa, which is a bulk modulus of 51.2 GPa. Each 1% of volume changes a by 0.25%, b by 0.41% and c by 0.34%.", "The r²SCAN gap changes by −21 meV when squeezed and by +18 meV when stretched, so dE/d ln V is 0.98 eV and dE/dP is −19.0 meV per GPa.", "The least direct gap changes by +1 meV when squeezed and by −2 meV when stretched, so its dE/d ln V is −0.09 eV and its dE/dP is 1.7 meV per GPa.", "In this method a strain lowers the structure's energy, so it is mechanically unstable, and these results are for it with its symmetry kept.", "A slope of under 1 eV in the volume is within the method's error, so even its sign is unsure."]}, "run_times": {"this_property": ["r²SCAN relaxation in a fixed cell, 6 runs (12 atoms, 144 k-points): from 13 s (1 step) to 21 s (4 steps) on 16 vCPUs (AMD EPYC), summing to 1.7 min.", "r²SCAN single point with band energies, 3 runs (12 atoms, 48 k-points, bands at 31 k-points): 19 to 21 s each on 4 vCPUs (AMD EPYC), summing to 60 s.", "Together these used 31 vCPU-minutes."]}}